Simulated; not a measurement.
{"formula": "C10H8N14O10", "space_group": "P-1", "property": "refractive index and optical absorption", "method": {"name": "r²SCAN+rVV10 by independent particles, moved to HSE06's gap, without excitons, local fields, phonons or spin–orbit coupling", "program": "dft", "known_error": "In our tests on three crystals of molecules or rare-gas atoms the refractive index was 6 to 9% too high, partly because their relaxed cells are denser than the measured ones."}, "notes": ["Local fields, which are strong in a molecule or a molecular ion, would lower the index most along its bonds, and can halve the birefringence, though they hardly changed a carbonate's.", "The onsets rest on HSE06's gap, which is too narrow in such crystals, and leave out excitons, which lower a real edge and so take back much of that error, or reverse it. In our two tests, that gap lay 0.3 and 0.4 eV above the measured edge of absorption.", "Coordinates of k are in the reciprocal axes of the conventional cell.", "The remaining notes are on the crystal's structure and ground state.", "In a crystal of molecules, the gap in r²SCAN+rVV10 was typically 35 to 45% narrower than by G₀W₀ in our tests."], "values": {"refractive_index_at_long_wavelengths": 1.84, "electronic_permittivity": 3.39, "refractive_index_at_589_nm": 1.92, "refractive_index_at_589_nm_by_polarisation": {"at 24° from a": 1.69, "at 9° from b": 1.99, "at 33° from c": 2.07}, "birefringence_at_long_wavelengths": 0.328, "birefringence_at_589_nm": 0.383, "abbe_number": 12, "onset_of_direct_absorption_at_1_per_μm_eV": 3.38, "onset_above_band_gap_eV": 0.02, "onset_of_direct_absorption_at_10_per_μm_eV": 3.52, "direct_absorption_at_589_nm_per_μm": 0, "efficiency_of_an_ideal_solar_cell_0.5_μm_thick_by_direct_absorption_percent": 1.8}, "structure": {"cell": {"a": 7.447, "b": 7.671, "c": 8.912, "alpha": 95.88, "beta": 105.88, "gamma": 117.12}, "sites": [["C", "2i", 0.0024, 0.4815, 0.0773], ["C", "2i", 0.0471, 0.098, 0.7992], ["C", "2i", 0.131, 0.5148, 0.3276], ["C", "2i", 0.2879, 0.5888, 0.4899], ["C", "2i", 0.3665, 0.1327, 0.8741], ["H", "2i", 0.1164, 0.9493, 0.2758], ["H", "2i", 0.152, 0.97, 0.6393], ["H", "2i", 0.4493, 0.2972, 0.1117], ["H", "2i", 0.507, 0.1239, 0.8754], ["O", "2i", 0.1885, 0.5913, 0.2055], ["O", "2i", 0.2298, 0.2728, 0.4781], ["O", "2i", 0.2835, 0.8792, 0.5036], ["O", "2i", 0.4208, 0.4933, 0.7121], ["O", "2i", 0.4844, 0.1314, 0.2925], ["N", "2i", 0.0711, 0.6264, 0.7241], ["N", "2i", 0.1441, 0.2051, 0.9505], ["N", "2i", 0.1558, 0.6496, 0.8875], ["N", "2i", 0.1807, 0.0516, 0.7494], ["N", "2i", 0.3164, 0.4488, 0.565], ["N", "2i", 0.3429, 0.2244, 0.9942], ["N", "2i", 0.3693, 0.7874, 0.5732]], "relaxed_in": "r²SCAN+rVV10", "starting_structure": "a measured one from the Crystallography Open Database"}, "ground_state": {"method": "r²SCAN+rVV10", "program": "dft", "energy_above_hull_meV_per_atom": 553, "magnetic_order": "none"}, "notes_on_the_results": {"notes": ["Every transition is moved up by 0.83 eV, which makes the least direct gap 3.38 eV, as in HSE06. That is also its band gap, to within 0.02 eV.", "The transition across r²SCAN+rVV10's least direct gap, at the zone-boundary point k = (0, 0.5, 0), is weak: its Kane energy 2|p|²/m is 0.74 eV, as a mean over polarisations. No transition at that point up to 3.0 eV higher has a mean Kane energy of 1 eV.", "Some polarisation reaches 1 per μm at 3.38 eV, and at 4.86 eV all of them do, a spread of 1.47 eV. The first polarisation lies at 7° from b and the last at 20° from a, 90° apart. In between, the strongest absorption falls back to 0.12 per μm, at 4.67 eV.", "Up to 10 eV, the mean ε₂, smoothed by 0.1 eV, has peaks of 4.8 at 4.1 eV, 4.0 at 5.3 eV, 2.3 at 6.9 eV and 2.7 at 7.6 eV."]}, "run_times": {"this_property": ["HSE06 single point with band energies (42 atoms, 3×3×3 k-mesh, bands at 8 k-points): 36 s on 16 vCPUs (AMD EPYC).", "r²SCAN+rVV10 single point with independent-particle optics (42 atoms, 48 k-points, 191 bands, k·p interpolation between the k-points): 36 s on 16 vCPUs (AMD EPYC).", "r²SCAN+rVV10 single point with independent-particle optics (42 atoms, 48 k-points, 1 k-point for the optics, 59 empty bands): 26 s on 16 vCPUs (AMD EPYC).", "Together these used 26 vCPU-minutes."]}}